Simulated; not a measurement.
{"formula": "Nb3Al", "space_group": "Pm-3n", "property": "relaxed structure and ground state", "method": {"name": "PBE0", "program": "dft", "in_general": "The crystal is relaxed with density functional theory in a plane-wave PAW code, using PBE0, a hybrid functional with a quarter of exact exchange, with spin. DFT starts from a learned potential's guess (PET-MAD or PET-OMat) where that lies near the starting structure, and from the starting structure too where the guess goes far. A few collinear magnetic orders are tried wherever a moment survives, and the relaxation keeps the starting symmetry unless such an order lowers it. All this is at 0 K, for perfectly ordered crystals, without zero-point energy, spin–orbit coupling, a Hubbard U or long-range dispersion forces. Here r²SCAN relaxes each crystal first and searches its magnetic orders. PBE0 then relaxes it again on a coarser k-mesh, and its energy is corrected to the usual mesh by the change that r²SCAN shows between the two. In HSE06, where we tested it, that leaves an error of about 2 meV per atom in an insulator, and up to 20 in a metal. Where both functionals give a crystal no moments and a gap of over 0.15 eV, and r²SCAN shows that the coarser mesh displaces its structure, that is corrected in the same way."}, "notes": ["PBE0 began from r²SCAN's result, and ran on a coarser k-mesh. Its energy is corrected to the usual mesh by the change that r²SCAN shows between the two, which in a metal leaves it uncertain by 5 to 20 meV per atom."], "values": {"volume_Å3_per_atom": 17.14, "density_g_per_cm3": 7.4, "formation_energy_eV_per_atom": -0.256, "band_gap_eV": 0.0, "magnetic_order": "none"}, "structure": {"cell": {"a": 5.157}, "sites": [["Nb", "6c", 0.25, 0, 0.5], ["Al", "2a", 0, 0, 0]], "relaxed_in": "PBE0", "starting_structure": "a calculated one from the Materials Project", "before_relaxation": {"space_group": "Pm-3n", "cell": {"a": 5.207}, "sites": [["Nb", "6c", 0.25, 0, 0.5], ["Al", "2a", 0, 0, 0]]}}, "notes_on_the_results": {"notes": ["Relaxed Nb₃Al: space group Pm-3n, 8 atoms in the primitive cell, 17.14 Å³ per atom, 7.40 g/cm³", "Neighbours: Nb has 10 Nb (2 at 2.58 and 8 at 3.16 Å) and 4 Al at 2.88 Å. Al has 12 Nb at 2.88 Å [icosahedron].", "Formation energy: −0.256 eV per atom, from bcc Nb (space group Im-3m) and fcc Al (space group Fm-3m).", "Magnetism: no moments. No lower state with moments came from a search in r²SCAN, or from a start with high spins in PBE0.", "r²SCAN had relaxed the crystal to 17.42 Å³ per atom.", "Band gap (PBE0): none, so it is a metal."]}, "run_times": {"this_calculation": ["r²SCAN single point, 13 runs: from 5 s to 24 s (both of those: 8 atoms, 256 k-points, spin-polarised, light settings) on 4 vCPUs, summing to 2.2 min.", "r²SCAN relaxation, 2 runs (8 atoms, 7×7×7 k-mesh, spin-polarised, 4 steps): 13 to 19 s each on 4 vCPUs (Intel Xeon).", "PBE0 single point, 3 runs (8 atoms, 5×5×5 k-mesh): from 34 s to 3.0 min (spin-polarised) on 16 vCPUs (Intel Xeon), summing to 4.6 min.", "PBE0 relaxation (8 atoms, 5×5×5 k-mesh, 5 steps): 90 s on 16 vCPUs (AMD EPYC).", "Together these used 1.8 vCPU-hours."]}}